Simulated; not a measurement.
{"formula": "Cs2Rh3S4", "space_group": "Fmmm", "property": "a calculation that gave no result", "of": {"calculation": "magnetocrystalline anisotropy", "settings": {"functional": "r2SCAN", "self-consistent": false}}, "method": {"name": "magnetocrystalline anisotropy, for the crystal as relaxed in r²SCAN+rVV10", "program": "dft"}, "notes": ["The remaining notes are on the crystal's structure and ground state.", "r²SCAN+rVV10 can choose the wrong magnetic order, or give one to a crystal that really has none."], "caution": "The crystal's structure or ground state is in some doubt; see the notes after the results.", "structure": {"cell": {"a": 6.035, "b": 10.325, "c": 14.508}, "sites": [["Cs", "8i", 0, 0, 0.3369], ["Rh", "4a", 0, 0, 0], ["Rh", "8e", 0.25, 0.25, 0], ["S", "16m", 0, 0.1674, 0.1076]], "relaxed_in": "r²SCAN+rVV10", "starting_structure": "a calculated one from the Alexandria database"}, "ground_state": {"method": "r²SCAN+rVV10", "program": "dft", "energy_above_hull_meV_per_atom": 0, "magnetic_order": "antiferromagnetic", "kind_of_order_is_decided_in_this_method": false}, "notes_on_the_results": {"notes": ["The anisotropy is not settled, since the spins' response to spin–orbit coupling could not be solved in second variation. Self-consistent runs, which don't need that response, weren't made.", "The remaining notes are on the crystal's structure and ground state.", "The magnetic order is undecided, since the lowest states are too close to rank with confidence.", "Calculated moments can open a gap as narrow as this crystal's in one that is really a metal, as r²SCAN's do in TaSe₂, though a real gap may also be wider.", "The ground state leaves out spin–orbit coupling, which is strong on Rh, and can change or remove the moments, and with them the order and any gap."]}, "run_times": {"this_calculation": ["r²SCAN single point with force-theorem magnetic anisotropy, stopped by an error (18 atoms, 30 k-points, spin-polarised): 27 s on 16 vCPUs (AMD EPYC).", "r²SCAN single point (18 atoms, 30 k-points, spin-polarised): 38 s on 4 vCPUs (AMD EPYC).", "pymatgen, Ewald sums of magnetic dipoles: 1 s on 4 vCPUs (Intel Xeon).", "Together these used 9.8 vCPU-minutes."]}}